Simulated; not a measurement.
{"formula": "Cr3P2", "space_group": "Pnma", "property": "Bader charges", "method": {"name": "r²SCAN, with Bader's analysis of the density", "program": "our DFT code", "known_error": "In our tests on over 100 crystals, our DFT code's and VASP's mean charges of an element differed by 0.01 e in the median, and by about 0.3 e at most, in perchlorates, where our DFT code's match a calculation with all the electrons."}, "notes": ["Sites are numbered by element in the order of the structure's list, and are given only where an element's atoms differ by 0.05 e or more.", "A Bader charge is not an oxidation state: in a salt it's usually smaller, and in an alloy it also counts how the atoms share the space.", "Our own script averages the atoms' charges, and gives any maximum of the density on a bond between two like atoms of a non-metal or metalloid to those atoms.", "Electrons between the atoms, as in an electride, count as an atom's unless the density has a maximum there.", "The remaining notes are on the crystal's structure and ground state.", "r²SCAN puts the magnetic metals Cr, Fe and Co too low in energy beside many of their compounds, so one that has been made can seem unstable, most of all where that element is among its competing phases.", "r²SCAN can give a metal moments that are too large, or that the real one lacks, and can choose the wrong order.", "r²SCAN's large moments on Cr made several metals' volumes over 5% too large in our tests."], "structure": {"cell": {"a": 9.107, "b": 3.341, "c": 9.076}, "sites": [["Cr", "4c", 0.0462, 0.25, 0.1337], ["Cr", "4c", 0.2231, 0.25, 0.7819], ["Cr", "4c", 0.3661, 0.25, 0.0605], ["P", "4c", 0.3159, 0.25, 0.4917], ["P", "4c", 0.4787, 0.25, 0.8239]], "relaxed_in": "r²SCAN", "starting_structure": "a calculated one from the Alexandria database"}, "values": {"mean_charges_e": {"Cr": 0.88, "P": -1.31}, "charges_of_unlike_sites_e": {"Cr1": 0.92, "Cr2": 0.85, "Cr3": 0.86}, "mean_basin_volumes_Å3": {"Cr": 10.8, "P": 18.3}}, "ground_state": {"method": "r²SCAN", "program": "our DFT code", "energy_above_hull_meV_per_atom": 23, "magnetic_order": "antiferromagnetic"}, "run_times": {"this_property": ["Our DFT code, r²SCAN single point with Bader charges (20 atoms, 320 k-points, spin-polarised): 89 s on 16 vCPUs (AMD EPYC)."]}}